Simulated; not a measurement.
{"formula": "SrFe2Si2", "space_group": "Fddd", "property": "altermagnetism and spin splitting", "method": {"name": "r²SCAN", "program": "dft", "known_error": "Its classing of a given order agreed with a second analysis for all 137 antiferromagnets in our tests, so it is as sure as the calculated order and structure."}, "notes": ["The remaining notes are on the crystal's structure and ground state.", "r²SCAN puts the magnetic metals Cr, Fe and Co too low in energy beside many of their compounds, so one that has been made can seem unstable, most of all where that element is among its competing phases.", "r²SCAN can give a metal moments that are too large, or that the real one lacks, and can choose the wrong order."], "caution": "The crystal's structure or ground state is in some doubt; see the notes after the results.", "values": {"is_altermagnet": false, "largest_spin_moment_within_a_sphere_μB": 1.91, "best_other_order_less_best_altermagnet_meV_per_magnetic_atom": -3.6}, "structure": {"origin_choice": 2, "cell": {"a": 5.971, "b": 9.968, "c": 12.102}, "sites": [["Sr", "8a", 0.125, 0.125, 0.125], ["Fe", "16g", 0.125, 0.125, 0.508], ["Si", "16f", 0.125, 0.4434, 0.125]], "relaxed_in": "r²SCAN", "starting_structure": "a calculated one from the Alexandria database"}, "ground_state": {"method": "r²SCAN", "program": "dft", "energy_above_hull_meV_per_atom": 149, "magnetic_order": "antiferromagnetic"}, "notes_on_the_results": {"notes": ["In the calculated order, spins are opposed in all of the Fe–Fe pairs at 2.83 Å and in all at 2.91 Å. The real crystal's pattern can be another.", "It isn't an altermagnet, since an inversion takes one spin's atoms to the other's, which makes the two spins' bands the same at every k-point. Of the orders that were searched, the best altermagnet lies within 4 meV per Fe of it, which is too close to rank.", "The remaining notes are on the crystal's structure and ground state.", "Another structure of this formula, one built by analogy with a form of SrCo₂Si₂, in space group I4/mmm, lies 46 meV per atom below the crystal."]}}